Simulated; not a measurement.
{"formula": "Fe3Co4Si", "space_group": "I4/mmm", "property": "magnetic ground state among collinear orders", "method": {"name": "r²SCAN", "program": "dft", "known_error": "On metals of V to Ni other than oxides and halides in our tests, it told rightly whether a magnet has a net moment or is an antiferromagnet in 82 of 96, made strong magnets' net moments 14% too large on average, and gave moments to 13 of 22 that have no magnetic order. Its competing phases and elements may have used one too. Put on one zero, their energies agreed within 0.13 meV per atom in nine of ten, but about one magnetic run in fifty ended in another state."}, "notes": ["The moments are spins alone, and a site's is that within a sphere whose radius is about 0.4 of its atom's shortest bond.", "A label such as Fe1 counts that element's sites, in the structure's order.", "The polarisation is averaged over about 0.1 eV.", "Moments that are too large can reverse the polarisation's sign, as they do in iron.", "r²SCAN puts the magnetic metals Cr, Fe and Co too low in energy beside many of their compounds, so one that has been made can seem unstable, most of all where that element is among its competing phases.", "In our tests r²SCAN made most magnetic metals' net moments too large, a few by over half. A weak moment can be several times too large, and even a large one may not be real."], "caution": "Some of these results are doubtful; see the notes after them.", "structure": {"cell": {"a": 3.995, "c": 11.263}, "sites": [["Fe", "2a", 0, 0, 0], ["Fe", "4e", 0, 0, 0.2525], ["Co", "8g", 0, 0.5, 0.1244], ["Si", "2b", 0, 0, 0.5]], "relaxed_in": "r²SCAN", "starting_structure": "a calculated one from the Alexandria database"}, "values": {"magnetic_order": "ferromagnetic", "kind_of_order_is_decided_in_this_method": true, "net_moment_μB_per_formula_unit": 15.72, "magnetisation_T": 2.04, "site_moments_μB": {"Fe1": 3.07, "Fe2": 3.13, "Co": 1.76}, "spin_polarisation_at_fermi_level_percent": 27, "list_of_orders": [{"order": "parallel spins", "energy_meV_per_magnetic_atom": 0}, {"order": "spins opposed in none of the Co–Fe2 pairs at 2.43 Å, none of the Co–Fe1 pairs at 2.44 Å, all of the Co–Fe2 pairs at 2.46 Å and all of the Co–Co pairs at 2.84 Å (1.4 μB on Co)", "energy_meV_per_magnetic_atom": 219}, {"order": "spins opposed in none of the Co–Fe2 pairs at 2.43 Å, all of the Co–Fe1 pairs at 2.44 Å, none of the Co–Fe2 pairs at 2.46 Å and none of the Co–Co pairs at 2.84 Å", "energy_meV_per_magnetic_atom": 222}, {"order": "spins opposed in all of the Co–Fe2 pairs at 2.43 Å, none of the Co–Fe1 pairs at 2.44 Å, none of the Co–Fe2 pairs at 2.46 Å and all of the Co–Co pairs at 2.84 Å (1.4 μB on Co)", "energy_meV_per_magnetic_atom": 271}]}, "ground_state": {"method": "r²SCAN", "program": "dft", "energy_above_hull_meV_per_atom": 13}, "notes_on_the_results": {"notes": ["By their coarse meshes of k-points, the list's energies can be several meV off.", "This is the lowest state found from 18 collinear starts. The list's distances and energies, per Fe or Co atom, are from rougher runs with fewer k-points, on the structure relaxed from parallel spins. With the two compared states relaxed and with the full k-points, the best other state lies 201 meV per Fe or Co atom higher. The list leaves out further states, from +324 up."]}}